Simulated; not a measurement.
{"formula": "Ti2NiPtGa2", "space_group": "P-6m2", "property": "orbital make-up of the electronic states", "method": {"name": "r²SCAN, with Löwdin's projections of the states", "program": "our DFT code", "known_error": "In our tests on 61 crystals, our DFT code and VASP agreed within 0.05 eV on a centre and 1 point on a share nine times in ten, but another choice of orbitals often changes a share by 10 to 60% of itself, and typically moves a centre by 0.1 eV, or by 0.3 for an early metal's d and 0.7 for a metal's p."}, "notes": ["Our DFT code projects the states on free atoms' orbitals, made orthogonal by Löwdin's method, and our own script averages over energy, so counts and shares are approximate.", "A shell's centre is the mean energy of the middle 80% of its filled states, over all its element's atoms, and its marks are the means around their 10% and 90% points. Its count includes its share of the bonds, so a formally empty shell has one too.", "Energies are from the Fermi level, and states are counted down to −12 eV, or −17 for Ti 3d, Ga 4s and Ga 4p. A shell may have gaps between its marks, so its centre is a mean and needn't be a level. Weight in a distant band can pull a mark far out, and the centre too.", "Densities of states are of both spins, and are converged to about 5%, except beside narrow peaks and in dips. Those at the Fermi level are averaged over about 0.1 eV, so beside a steep edge they take in its tail.", "The rest of the states lies in shells that aren't named, such as most elements' outer s, or in no orbital, as between the atoms. Most metals' empty p shells aren't projected on, so their neighbours' counts and shares take in part of that weight.", "These states are calculated without spin–orbit coupling, which would split Pt 5d."], "caution": "The crystal's structure or ground state is in some doubt; see the notes after the results.", "structure": {"cell": {"a": 4.278, "c": 5.507}, "sites": [["Ti", "2g", 0, 0, 0.24], ["Ni", "1c", "1/3", "2/3", 0], ["Pt", "1f", "2/3", "1/3", 0.5], ["Ga", "1d", "1/3", "2/3", 0.5], ["Ga", "1e", "2/3", "1/3", 0]], "relaxed_in": "r²SCAN", "starting_structure": "a calculated one from the Open Quantum Materials Database"}, "values": {"filled_shells": {"Ti 3d": {"electrons_per_atom": 2.8, "centre_eV": -2.06, "lower_mark_eV": -5.4, "upper_mark_eV": -0.4}, "Ni 3d": {"electrons_per_atom": 8.8, "centre_eV": -2.15, "lower_mark_eV": -3.2, "upper_mark_eV": -1.1}, "Pt 5d": {"electrons_per_atom": 8.9, "centre_eV": -4.27, "lower_mark_eV": -5.9, "upper_mark_eV": -2.2}, "Ga 4s": {"electrons_per_atom": 1.2, "centre_eV": -7.32, "lower_mark_eV": -9.3, "upper_mark_eV": -2.6}, "Ga 4p": {"electrons_per_atom": 2.6, "centre_eV": -3.42, "lower_mark_eV": -6.6, "upper_mark_eV": -0.8}}, "states_at_the_fermi_level_per_eV_per_atom": 0.48, "mean_states_per_eV_per_atom_in_ranges_from_the_fermi_level": {"−1.5 to 0 eV": 0.65, "−0.3 to 0 eV": 0.48, "0 to 0.3 eV": 0.62, "0 to 1.5 eV": 0.88}, "shares_at_the_fermi_level_percent": {"Ti 3d": 55, "Ga 4p": 16, "Ni 3d": 14, "Pt 5d": 7, "Ga 4s": 1, "the rest": 6}, "states_at_the_fermi_level_per_eV_per_atom_of_its_element": {"Ti 3d": 0.79, "Ni 3d": 0.41, "Pt 5d": 0.21, "Ga 4s": 0.019, "Ga 4p": 0.23}}, "ground_state": {"method": "r²SCAN", "program": "our DFT code", "energy_above_hull_meV_per_atom": 45, "magnetic_order": "antiferromagnetic"}, "notes_on_the_results": {"notes": ["Within 1.5 eV of the Fermi level the density of states, per eV and atom and averaged over about 0.1 eV, is highest (1.16) at +1.45 eV. Within 1.5 eV of the Fermi level it is lowest (0.45) at −0.30 eV.", "The remaining notes are on the crystal's structure and ground state.", "DFT often gives a metal weak moments that the real one lacks, so this one's may not be real."]}, "run_times": {"this_property": ["Our DFT code, r²SCAN single point with density of states (12 atoms, 10×10×10 k-mesh, 18×18×18 k-mesh for the density of states, spin-polarised): 3.7 min on 16 vCPUs (AMD EPYC)."]}}